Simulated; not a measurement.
{"formula": "MgPuI6", "space_group": "P-31m", "property": "orbital make-up of the electronic states", "method": {"name": "r²SCAN+rVV10, with Löwdin's projections of the states", "program": "our DFT code", "known_error": "In our tests on 61 crystals, our DFT code and VASP agreed within 0.05 eV on a centre and 1 point on a share nine times in ten, but another choice of orbitals often changes a share by 10 to 60% of itself, and typically moves a centre by 0.1 eV, or by 0.3 for an early metal's d and 0.7 for a metal's p."}, "notes": ["Our DFT code projects the states on free atoms' orbitals, made orthogonal by Löwdin's method, and our own script averages over energy, so counts and shares are approximate.", "A shell's centre is the mean energy of the middle 80% of its filled states, over all its element's atoms, and its marks are the means around their 10% and 90% points. Its count includes its share of the bonds, so a formally empty shell has one too.", "Energies are from the valence-band top, and states are counted down to −12 eV, or −17 for Pu 6d and I 5p. A shell may have gaps between its marks, so its centre is a mean and needn't be a level. Weight in a distant band can pull a mark far out, and the centre too.", "In reality the 5f states of Pu are much changed by spin–orbit coupling and by correlation, which are left out, so their figures are only a rough guide.", "The shares of the highest filled and the lowest empty state are means over any states that are degenerate with them. Those within 0.3 eV can differ, since a flatter band nearby can outweigh that state.", "The rest of the states lies in shells that aren't named, such as most elements' outer s, or in no orbital, as between the atoms. Most metals' empty p shells aren't projected on, so their neighbours' counts and shares take in part of that weight.", "The d shell of Pu is wide enough to take in part of the neighbours' states, so its weight in the filled states can be too high.", "These states are calculated without spin–orbit coupling, which would split I 5p, and could mix or swap the make-up of the band edges.", "The remaining notes are on the crystal's structure and ground state.", "A partly filled 5f shell has several states in r²SCAN, and a calculation can end in one that is up to 0.1 eV per atom above the lowest, with another gap and another ranking of the magnetic orders.", "r²SCAN puts the filled 5f levels of plutonium too high and the empty ones too low, so the real gap may be much wider than r²SCAN's, as it was by 1.5 to 2 eV in our tests of three dioxides.", "The ground state's two gaps alone don't show whether spin–orbit coupling has inverted the bands.", "r²SCAN+rVV10 can choose the wrong magnetic order, or give one to a crystal that really has none."], "caution": "The crystal's structure or ground state is in some doubt; see the notes after the results.", "values": {"filled_shells": {"Pu 6d": {"electrons_per_atom": 2.4, "centre_eV": null, "lower_mark_eV": null, "upper_mark_eV": -1.3}, "Pu 5f": {"electrons_per_atom": 5.1, "centre_eV": -1.59, "lower_mark_eV": -2.2, "upper_mark_eV": -0.6}, "I 5p": {"electrons_per_atom": 5.3, "centre_eV": -1.59, "lower_mark_eV": -3.0, "upper_mark_eV": -0.5}}, "shares_within_0.3_eV_of_the_valence_band_top_percent": {"I 5p": 95, "Pu 5f": 3, "Pu 6d": 1, "the rest": 1}, "shares_within_0.3_eV_of_the_conduction_band_bottom_percent": {"Pu 5f": 83, "I 5p": 16, "the rest": 1}, "shares_of_the_highest_filled_state_percent": {"I 5p": 100}, "shares_of_the_lowest_empty_state_percent": {"Pu 5f": 93, "I 5p": 6, "the rest": 1}}, "structure": {"cell": {"a": 7.189, "c": 7.316}, "sites": [["Mg", "1a", 0, 0, 0], ["Pu", "1b", 0, 0, 0.5], ["I", "6k", 0.3237, 0, 0.2402]], "relaxed_in": "r²SCAN+rVV10", "starting_structure": "a calculated one from the Alexandria database"}, "ground_state": {"method": "r²SCAN+rVV10", "program": "our DFT code", "energy_above_hull_meV_per_atom": 50, "magnetic_order": "antiferromagnetic"}, "notes_on_the_results": {"notes": ["Part of Pu 6d lies far down, among the s bands, which pull its lower mark down to −11.8 eV, and can pull its centre too, which comes out at −3.89 eV, so neither is given as a value.", "The remaining notes are on the crystal's structure and ground state.", "The crystal's relaxation began in space group C2/m with 8 atoms in the primitive cell, and ended within 0.03 Å of the higher symmetry of space group P-31m.", "The ground state's moments on plutonium are the spins alone, without the orbital moments that spin–orbit coupling brings. The real moments on plutonium, and their order, may be quite different, or they may vanish.", "Relaxing the crystal in its magnetic order failed or led to another order, so its structure is not its own minimum."]}, "run_times": {"this_property": ["Our DFT code, r²SCAN+rVV10 single point with density of states, 2 runs (16 atoms, 324-point k-mesh for the density of states, spin-polarised): 99 s (45 k-points) and 24 min (175 k-points) on 16 vCPUs."]}}